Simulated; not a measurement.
{"formula": "LiErO2", "space_group": "P2_1/c", "property": "effective masses", "method": {"name": "r²SCAN without spin–orbit coupling or phonons, as the bare bands' conductivity masses, averaged over each edge's carriers at 300 K", "program": "Our DFT code and BoltzTraP2 26.3.1", "known_error": "We have no test with 4f electrons in the core, and in our tests against HSE06 with spin–orbit coupling, r²SCAN's mean masses were 8% off for the electrons of 12 semiconductors and 13% off for the holes of nine, which were mostly too light."}, "notes": ["A carrier's mass is the harmonic mean over directions.", "The distance to the next band is the least at one k-point, among the states within 0.1 eV of the edge.", "Real 4f levels, which are left out, can lie within the gap, and then take the place of a band edge.", "Coordinates of k are in the reciprocal axes of the conventional cell.", "The remaining notes are on the crystal's structure and ground state.", "A real form can lie above another if it is made at high pressure or temperature. DFT can also misrank two forms, as r²SCAN puts rutile above anatase, and hcp Co above bcc.", "Er is calculated as trivalent, with its 4f electrons held in the core, so their moment and levels are left out. Its PAW file is pslibrary's, regenerated with an added f projector that was set by agreement with VASP.", "The gap in r²SCAN is usually too narrow, but the 4f levels that are left out, above all Pr's and Tb's, can really lie inside a wide gap, and make the real one narrower still."], "caution": "The crystal's structure or ground state is in some doubt; see the notes after the results.", "values": {"electron_mass_mₑ": 0.47, "electron_masses_by_direction_mₑ": {"at 7° from [10−1]": 0.38, "along b": 0.53, "at 8° from [101]": 0.54}, "electron_density_of_states_mass_mₑ": 0.47, "effective_density_of_conduction_states_at_300_K_per_cm3": 8e+18, "conduction_bottom_at": "Γ", "distance_to_the_next_conduction_band_eV": 1.16, "hole_mass_mₑ": 1.6, "hole_masses_by_direction_mₑ": {"at 3° from [101]": 1.0, "along b": 1.1, "at 2° from [10−1]": 25}, "hole_density_of_states_mass_mₑ": 5.5, "effective_density_of_valence_states_at_300_K_per_cm3": 3.2e+20, "valence_top_at": "near k = (0.22, 0, −0.27)", "distance_to_the_next_valence_band_eV": 0.0}, "structure": {"cell": {"a": 6.078, "b": 6.09, "c": 6.158, "beta": 119.01}, "sites": [["Li", "4e", 0.2115, 0.1543, 0.4395], ["Er", "4e", 0.2653, 0.6302, 0.5198], ["O", "4e", 0.0453, 0.6091, 0.7361], ["O", "4e", 0.4906, 0.1692, 0.1596]], "relaxed_in": "r²SCAN", "starting_structure": "a measured one from the Crystallography Open Database"}, "ground_state": {"method": "r²SCAN", "program": "our DFT code", "energy_above_hull_meV_per_atom": 13, "magnetic_order_without_4f_moments": "none"}, "notes_on_the_results": {"notes": ["The valence band comes within 0.02 eV of its top at Γ too.", "The remaining notes are on the crystal's structure and ground state.", "The crystal lies 13 meV per atom above another structure of this formula, one built by analogy with a form of LiDyO₂, in space group Pnma."]}, "run_times": {"this_property": ["Our DFT code, r²SCAN single point with band energies, 5 runs (16 atoms, 48 k-points): from 9 s (bands at 86 k-points) to 16 s (bands at 285 k-points) on 16 vCPUs (AMD EPYC), summing to 59 s.", "Our DFT code, r²SCAN single point with band energies (16 atoms, 48 k-points, bands at 1 k-point): 9 s on 4 vCPUs (AMD EPYC).", "BoltzTraP2, band interpolation and Boltzmann transport (16 atoms, 6 bands, 601 irreducible k-points): 9 s on 4 vCPUs (Intel Xeon).", "Together these used 17 vCPU-minutes."]}}